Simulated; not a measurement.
{"film": "amorphous InGaZnO₄", "defect": "one H in an oxygen vacancy", "method": "Plane-wave PAW DFT in VASP 6.6.1, with the potentials In_d, Ga_d_GW, Zn, O and H, at 450 eV, in a periodic amorphous cell of about 72 metal atoms, made self-consistent at the one k-point (¼, ¼, ¼). Each run begins with a rough one in PBEsol, which in a charged cell gives a BRMIX warning, as it starts from neutral atoms. Every run is a single point at a structure that r²SCAN relaxed in our DFT code, in a cell that a learned potential had quenched. A defect's structure is a minimum from a search about one site. It needn't be the lowest there, nor its charge the stable one. The cell has one defect for about 100 O, and a uniform background cancels any charge. Its O are matched to the perfect film's by the least movement, which also names any vacant site, and a distance from the defect is from the nearest of that site and its H. r²SCAN and LAK are meta-GGAs, and HSE06 is a screened hybrid. A quadrupole coupling, as NMR sees it, is C_Q = eQV_zz/h, where V_zz is the largest principal value in size of the electric field gradient at the nucleus, with the atoms at rest and no spin. η is that tensor's asymmetry, from 0 to 1, and near 1 the sign of C_Q means little. Q is 2.85783 for ²H, −25.58 for ¹⁷O, 772 for ¹¹⁵In, 107 for ⁷¹Ga and 122 for ⁶⁷Zn, in mb (Pyykkö, Mol. Phys. 116, 1328, 2018), the last good to 8%. The cores are frozen, so their polarisation is left out. The atoms described are any H, any hydroxyl's O, the nearest metal to any H on metal and, where electrons are trapped, the nearby metal or pair of metals whose spheres gain most s electrons in r²SCAN. Beside an H, those must also match the metals that hold the electrons in our DFT code. If that leaves no O or no metal, the most changed one is added, which is that within 4 Å whose 1s level the defect moves most, up or down. In, Ga and Zn count as bonded to O within 2.65, 2.35 and 2.5 Å, and to H within 2.45, 2.2 and 2.25, and H to O within 1.3.", "film's_making": "The film is modelled by 8 cubic, periodic and stoichiometric cells of 168 atoms, with no surface and no hydrogen of their own. A learned potential cooled each from a melt, at 10 K/ps from 1,900 to 700 K, at no pressure. r²SCAN relaxed the cells to zero pressure, though a cube keeps a shear stress of about 1 GPa, and aged them: it put a vacancy (neutral, and +2) or a proton at each O, or a hydride beside each metal atom, relaxed, undid that and relaxed again, and kept any form that was over 0.04 eV lower with no O–O or metal–metal bond. A wider search can still find lower ones. A sputtered or ALD film isn't made so, and its structure may differ.", "known_errors": "Against PySCF's r²SCAN with all electrons in 11 small molecules, the gradients at In, Ga and Zn were on average 10 to 12% too small with the usual potentials, and 2 to 4% with semicore ones, which free the next s and p shells. With either they were about 4% too small at O, and 3% too large at H. In four cells of amorphous InGaZnO₄, semicore potentials raised In's by 10%, Ga's by 9% and Zn's by 4%. No value here is corrected for that. In five defects' cells with the usual potentials, a cutoff of 600 eV or four k-points moved an element's in r²SCAN by under 1% on average. No larger cell was tried, and no second code has repeated a film.", "lab_check": "Against seven measured couplings of Zn, Ga and O in crystalline oxides and hydroxides, r²SCAN's median miss was 20%, which misses our bar of 15%, LAK's 20% and HSE06's 18%. r²SCAN's were 20 to 26% too small at three Ga, 43% at the one Zn, and up to 17% too large at three O. With semicore potentials, which we tried afterwards, its median miss was 18%. We found none at In or H, or in a film.", "series": "Quadrupole couplings: single H atoms in oxygen vacancies in amorphous InGaZnO₄", "cell": {"name": "cell 8, site 160", "atoms_with_no_defect": "In24 Ga24 Zn24 O96", "side_Å": 12.92, "film's_density_g/cm³": 5.84}, "charge": "−1", "hydrogen_is": "H on metal", "metals_about_the_vacant_site_in_the_perfect_film": "InZn3", "atoms_within_4_Å_of_the_defect_or_described_below,_by_their_numbers_in_this_cell,_xyz_in_Å": "the vacant site: 0.18 0.21 0.18; H 167: 0.00 0.00 0.00; Zn 50: -1.42 0.19 0.84; Zn 58: 0.19 0.58 -1.64; Zn 53: 0.76 2.70 0.13; O 103: -0.61 2.38 -1.12; O 77: -1.74 -1.87 0.85; O 141: 1.33 -2.42 -0.99; O 164: 2.04 0.16 -2.10; O 105: 1.77 2.12 1.83; In 9: 0.34 -2.84 0.84; O 92: -1.61 1.16 2.51; O 159: -3.09 0.66 0.07; Ga 42: 2.76 -1.27 -1.16; O 107: 0.62 -0.78 3.28; O 135: -0.95 0.36 -3.21; Zn 60: -2.43 -2.30 -0.95; O 130: -1.20 -2.23 -2.42; O 82: 3.72 -0.14 -0.01; O 149: 2.43 3.00 -0.90; Zn 54: 2.13 0.81 3.33; Ga 47: -0.61 0.41 3.85; O 165: 2.17 -2.73 1.82; Ga 45: 0.55 -2.94 -2.60; Zn 61: -0.15 -5.13 1.71", "about_this_form": ["A wider search in r²SCAN has since found a lower form at this site and charge.", "Its H is bonded as at charge +1, and metals nearby trap the two further electrons. Except in Ga-rich films with no In, such forms nearly always lie over their site's form at +1 in HSE06, even with the Fermi level at the conduction edge."], "nuclei": [{"nucleus": "²H of atom 167", "is": "an H on metal", "neighbours_(and_how_many_O_each_metal_has)": "Zn at 1.66 Å (3 O), Zn at 1.75 Å (3 O); nearest O at 2.69 and 2.70 Å", "C_Q_MHz": {"r²SCAN": 0.054, "LAK": 0.055, "HSE06": 0.056}, "η": {"r²SCAN": 0.45, "LAK": 0.44, "HSE06": 0.44}}, {"nucleus": "¹⁷O of atom 165", "is": "the most changed O within 4 Å", "neighbours_(and_how_many_O_each_metal_has)": "Ga at 1.85 Å (4 O), In at 2.08 Å (3 O), In at 2.26 Å (6 O)", "from_the_defect_Å": 3.91, "in_the_perfect_film": "Ga at 1.92 Å (4 O), Zn at 1.93 Å (4 O), In at 2.10 Å (6 O)", "moved_from_there_Å": 1.3, "in_the_perfect_film_in_r²SCAN": {"C_Q_MHz": 3.99, "η": 0.12}, "C_Q_MHz": {"r²SCAN": -3.12, "LAK": -3.03, "HSE06": -3.24}, "η": {"r²SCAN": 0.7, "LAK": 0.65, "HSE06": 0.77}}, {"nucleus": "⁶⁷Zn of atom 50", "is": "the nearest metal to an H on metal", "neighbours": "O at 1.89, 1.94 and 2.08 Å; H at 1.66 Å; nearest metal Zn at 2.98 Å", "from_the_defect_Å": 1.66, "in_the_perfect_film": "O at 1.87, 1.92, 1.94 and 2.13 Å; nearest metal Zn at 3.05 Å", "moved_from_there_Å": 0.21, "in_the_perfect_film_in_r²SCAN": {"C_Q_MHz": 29.1, "η": 0.77}, "C_Q_MHz": {"r²SCAN": 22.8, "LAK": 23.1, "HSE06": 23.5}, "η": {"r²SCAN": 0.5, "LAK": 0.51, "HSE06": 0.52}}, {"nucleus": "¹¹⁵In of atom 9", "is": "a metal with a share of the trapped electrons", "neighbours": "O at 2.08, 2.12 and 2.30 Å; nearest metal Zn at 2.50 Å", "from_the_defect_Å": 2.98, "in_the_perfect_film": "O at 2.09, 2.10, 2.22, 2.22, 2.24 and 2.51 Å; nearest metal Ga at 2.96 Å", "moved_from_there_Å": 1.35, "s_electrons_gained_in_r²SCAN": 0.22, "in_the_perfect_film_in_r²SCAN": {"C_Q_MHz": -269, "η": 0.78}, "C_Q_MHz": {"r²SCAN": 367, "LAK": 363, "HSE06": 385}, "η": {"r²SCAN": 0.85, "LAK": 0.89, "HSE06": 0.89}}, {"nucleus": "⁶⁷Zn of atom 61", "is": "a metal with a share of the trapped electrons", "neighbours": "O at 2.02, 2.02 and 2.03 Å; nearest metal In at 2.50 Å", "from_the_defect_Å": 5.41, "in_the_perfect_film": "O at 1.93, 1.99, 2.03 and 2.05 Å; nearest metal Ga at 2.82 Å", "moved_from_there_Å": 0.2, "s_electrons_gained_in_r²SCAN": 0.1, "in_the_perfect_film_in_r²SCAN": {"C_Q_MHz": -23.1, "η": 0.7}, "C_Q_MHz": {"r²SCAN": 20.4, "LAK": 20.9, "HSE06": 21.0}, "η": {"r²SCAN": 0.44, "LAK": 0.49, "HSE06": 0.51}}], "other_atoms_within_4_Å": {"columns": "the atom (and its neighbours), its distance from the defect in Å, C_Q in MHz in the perfect film in r²SCAN, the same here in r²SCAN, LAK and HSE06, and η here in r²SCAN", "rows": ["Zn 58 (3 O and 1 H, was 4 O) 1.75 30.4 23.8 24.1 24.0 0.33", "Zn 53 (4 O, was 5 O) 2.56 -24.5 -23.6 -23.8 -25.0 0.91", "O 103 (InZn3) 2.65 1.85 -1.58 -1.45 -1.70 0.50", "O 77 (InGaZn2) 2.69 2.62 2.70 2.68 2.84 0.68", "O 141 (InGa2) 2.93 4.66 5.73 5.33 5.92 0.20", "O 164 (GaZn2) 2.93 5.23 4.78 4.49 4.89 0.50", "O 105 (InGaZn2) 2.98 3.22 2.86 2.67 2.96 0.29", "O 92 (InGaZn) 3.08 4.51 4.89 4.51 5.13 0.34", "O 159 (InZn2) 3.16 5.09 5.05 4.66 5.30 0.65", "Ga 42 (4 O) 3.25 11.9 29.4 29.2 30.4 0.13", "O 107 (InGaZn, was In2Ga) 3.28 5.15 -3.86 -3.50 -4.14 0.09", "O 135 (Ga2Zn) 3.37 4.86 4.81 4.49 5.02 0.11", "Zn 60 (4 O) 3.48 21.0 19.9 20.4 20.4 0.26", "O 130 (Ga2Zn) 3.50 5.13 5.20 4.96 5.31 0.13", "O 82 (InGaZn2, was In2Ga) 3.56 4.82 -2.64 -2.39 -2.84 0.86", "O 149 (InZn3) 3.74 -2.48 -2.37 -2.30 -2.44 0.73", "Zn 54 (5 O, was 4 O) 3.75 25.9 -22.7 -23.1 -23.4 0.14", "Ga 47 (4 O) 3.76 13.4 16.0 15.8 16.5 0.55", "Ga 45 (4 O) 3.96 19.1 -19.6 -19.7 -20.7 0.87"]}, "run_times": ["r²SCAN ground state, with core levels and field gradients, in VASP, 2 runs (168 atoms): 492 to 536 s each on 16 vCPUs (AMD EPYC).", "LAK ground state, with core levels and field gradients, in VASP (168 atoms): 616 s on 16 vCPUs (AMD EPYC).", "HSE06 ground state, with core levels and field gradients, in VASP (168 atoms): 2,944 s on 16 vCPUs (Intel Xeon)."]}